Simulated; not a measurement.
{"property": "XPS core-level shifts at a defect", "host": "monoclinic ZrO₂", "formula": "ZrO2", "space_group": "P2_1/c", "defect": "Ge on a site of Zr next to N on a site of O", "symbol": "Ge_Zr–N_O(+3)", "charge": 3, "series": ["Core-level shifts of Ge in monoclinic ZrO₂", "Core-level shifts of N in monoclinic ZrO₂", "Core-level shifts of the host's atoms around a guest on a site of Zr next to N on a site of O in monoclinic ZrO₂"], "method": "Every value is calculated by DFT, and not measured, in the plane-wave PAW program VASP 6.6.1. The cell has 144 sites, on a lattice from r²SCAN in our DFT code, with one mean-value k-point, a cutoff of 410 eV, a finer grid for the density than usual and the PAW files Ge_d_GW, N, O and Zr_sv. The start is the lowest state of this charge in an earlier search of many sites, shapes and spins, in r²SCAN and HSE06. Its relaxation is in the meta-GGA r²SCAN, as a closed shell. That state's bonds, charges and core levels are used to choose at most three atoms, within 5.5 Å of the defect. On that structure, r²SCAN, the screened hybrid HSE06 and the GGA PBEsol give each one's binding energy as the difference of two total energies (ΔSCF), without and with a whole core hole. Its electron leaves the cell, the valence electrons relax, and the atoms and the other core electrons are held. The hole has no spin, and there is no spin–orbit coupling. Such an energy holds a constant of the PAW file, so only its shift is given, from a reference in the same supercell. Our own code aligns each cell with the perfect one by its far atoms' core levels, and takes out the potential of a charged defect's images, as Kumagai and Oba's point charges (Phys. Rev. B 89, 195205) in the crystal's calculated static permittivity. Bader charges are from critic2, with the smooth valence density summed in the whole density's basins, so they can differ from all-electron ones. The warm-ups start from neutral atoms' density, which in a charged cell draws a harmless warning from VASP's mixer (BRMIX).", "definitions": "A positive shift is to a higher binding energy. It's that between two peaks of one sample, with one Fermi level, in the limit of few defects. A defect that moves the Fermi level also moves all the peaks together, which isn't counted. A charged defect's own potential is counted, with no screening by free carriers or by a nearby defect of the other sign. The initial-state part is from the Kohn–Sham core level in the ground state, and the screening part is the rest, which is negative where the electrons screen the hole better than at the reference. The final state is the one that an SCF with a closed shell reached, and there are no satellites, widths or intensities. Few atoms lie beside a dilute defect, so a shift doesn't show that its peak could be seen. A small v is a vacancy.", "lab_check": "This method missed its lab check, whose mark was a mean miss of 25%. On 36 shifts of a host's atom with one or two known bonds changed, r²SCAN's mean miss was 0.63 eV, or 56% of the measured shifts' mean size (59% in HSE06 and 52% in PBEsol). Of the 34 that were measured at 0.3 eV or more, it gave 33 the right sign and 1 almost no shift, but it gave the smaller shift of Si–H in silicon the wrong sign. All are lines of O, C, Si, Ge or As, so no metal's line was checked, and none was measured at a lone defect in a bulk crystal. They are of the same bond at a surface, at an interface or in a film, where its strain, screening and charge differ. Our shift was too large in 13 of the 14 where our defect was charged (mostly O–H), and too small in 15 of the 22 where it was neutral. On 6 shifts between two forms of a guest, mostly in heavily doped or implanted samples, r²SCAN's mean miss was 2.55 eV (89%), with every sign right. Most of that miss is from two shifts in SiO₂ between forms of opposite charge, which it made about 2.5 times too large.", "known_error": "In our tests in r²SCAN, a cell about twice as large moved 35 shifts at 16 charged defects by a mean 0.02 eV (1.5% of their mean size) and at most 0.08, and 12 shifts at 6 neutral ones by a mean 0.04 eV (6%) and at most 0.15, at a deep defect in silicon. A cutoff of 600 eV with harder PAW files for the light elements moved 20 shifts by a mean 0.01 eV (0.7%). Like atoms' core levels in the perfect cells differ by up to 0.04 eV, and mostly by under 0.01, so a shift of under 0.1 eV means little. Searching 61 defects again, with three times the random moves, found a lower state at 7 of their 183 stable charges (4%).", "lines": [{"line": "Ge 2p", "atom": "Ge1", "which": "the defect's own Ge", "neighbours_in_r²SCAN": "4 O at 1.82 to 1.90 Å and 1 N at 1.89 Å", "Bader_charge_in_r²SCAN_e": 2.39, "against": "the line of Ge_Zr(0) in the same crystal", "shift_eV": {"r²SCAN": 0.67, "HSE06": 0.7, "PBEsol": 0.66}, "agreement_between_methods": "The three methods agree on the sign. They span 0.04 eV, or 6% of their mean size.", "parts_in_r²SCAN_eV": {"initial_state": 0.76, "screening": -0.09}, "alignment_and_images_included_in_r²SCAN_eV": 0.49, "reference_sites_in_r²SCAN": [{"neighbours": "6 O at 1.86 to 2.18 Å", "Bader_charge_e": 2.47}]}, {"line": "N 1s", "atom": "N2", "which": "the defect's own N", "neighbours_in_r²SCAN": "2 O at 1.40 to 1.45 Å, 1 Ge at 1.89 Å and 1 Zr at 2.50 Å", "Bader_charge_in_r²SCAN_e": -0.2, "against": "the line of N_O(-1) in the same crystal", "shift_eV": {"r²SCAN": 6.87, "HSE06": 6.98, "PBEsol": 6.58}, "agreement_between_methods": "The three methods agree on the sign. They span 0.40 eV, or 6% of their mean size.", "parts_in_r²SCAN_eV": {"initial_state": 6.28, "screening": 0.59}, "alignment_and_images_included_in_r²SCAN_eV": 0.54, "reference_sites_in_r²SCAN": [{"neighbours": "4 Zr at 2.11 to 2.19 Å and 4 O at 2.59 to 2.72 Å", "Bader_charge_e": -1.69}]}, {"line": "Zr 3d", "atom": "Zr10", "which": "the Zr whose bonds the defect changes most, or one of several such, which is on or near a site of its own, 2.3 Å from the nearest part of the defect", "neighbours_in_r²SCAN": "6 O at 2.03 to 2.25 Å and 1 N at 2.50 Å", "Bader_charge_in_r²SCAN_e": 2.63, "against": "the line of Zr in the perfect crystal", "shift_eV": {"r²SCAN": 0.56, "HSE06": 0.62, "PBEsol": 0.53}, "agreement_between_methods": "The three methods agree on the sign. They span 0.09 eV, or 16% of their mean size.", "parts_in_r²SCAN_eV": {"initial_state": 0.63, "screening": -0.07}, "alignment_and_images_included_in_r²SCAN_eV": 0.37, "reference_sites_in_r²SCAN": [{"neighbours": "7 O at 2.05 to 2.27 Å", "Bader_charge_e": 2.67}]}], "structure_in_r²SCAN": {"shape": "One Ge lies 0.70 Å from a 7-fold site of Zr, with 4 O at 1.82 to 1.90 Å and 1 N at 1.89 Å. One N lies between the sites, with 2 O at 1.40 to 1.45 Å, 1 Ge at 1.89 Å and 1 Zr at 2.50 Å. A 3-fold site of O is empty, 2.62 Å from the Ge and 1.55 Å from the N. Those two atoms are 1.89 Å apart. The empty site of O is of kind 2 of 2, which has 3 Zr at 2.05 to 2.16 Å in the perfect crystal.", "largest_force_eV_per_Å": 0.04, "triplet_above_the_closed_shell_at_this_structure_and_k_point_eV": 4.17, "nearest_and_most_shifted_atoms": {"columns": "atom, x, y and z (Å from the defect's middle), Bader charge (e), and initial-state shift (eV; Ge 2p, N 1s, O 1s and Zr 3d) from its own site in the perfect crystal, or for one of the defect's own atoms from its reference", "rows": ["Ge1 1.397 -0.158 0.269 +2.39 +0.76", "N2 -0.380 -0.629 -0.166 -0.20 +6.28", "O3 -0.662 -1.656 0.749 -0.86 +2.18", "O4 -0.239 -1.197 -1.490 -0.88 +2.51", "O5 1.483 1.147 1.536 -1.33 +1.06", "O6 2.291 -1.380 -0.795 -1.34 +1.08", "O7 1.795 1.171 -0.998 -1.35 +0.96", "O8 1.822 -1.306 1.727 -1.35 +1.06", "Zr9 -2.310 2.453 0.703 +2.65 +0.63", "Zr10 -1.842 0.057 -2.079 +2.63 +0.63", "O11 -3.091 1.254 -0.917 -1.38 +0.91", "O12 -1.366 1.495 2.326 -1.31 +0.59", "O13 -0.556 1.528 -2.633 -1.31 +0.65", "O14 -0.465 3.308 0.813 -1.31 +0.58", "O15 -2.916 -1.457 -0.815 -1.35 +0.47", "O16 4.126 0.800 -0.119 -1.31 +0.50", "O17 -3.297 3.854 1.837 -1.34 +0.76"]}, "references": {"Ge_Zr(0)": "One Ge lies on a 7-fold site of Zr, with 6 O at 1.86 to 2.18 Å.", "N_O(-1)": "One N lies on a 4-fold site of O, with 4 Zr at 2.11 to 2.19 Å and 4 O at 2.59 to 2.72 Å. The site of O that holds N is of kind 1 of 2, which has 4 Zr at 2.15 to 2.27 Å in the perfect crystal."}, "primitive_cell_Å": ["5.1534 0.0000 -0.0098", "0.0000 5.2249 0.0000", "-0.8617 0.0000 5.2606"], "supercell_matrix": [[-1, -2, -1], [1, -2, 1], [-2, 1, 1]], "nearest_image_Å": 12.5}, "run_times": ["r²SCAN relaxation in VASP, with core levels and a triplet's single point, 3 runs (144 atoms): 810 to 1,751 s each on 16 vCPUs (AMD EPYC, Intel Xeon).", "r²SCAN relaxation of the perfect cell in VASP, with core levels (144 atoms): 244 s on 16 vCPUs (Intel Xeon).", "r²SCAN single point in VASP, and its Bader charges in critic2, 4 runs (144 atoms): 317 to 491 s each on 16 vCPUs (AMD EPYC, Intel Xeon).", "r²SCAN single points without a core hole and with each, in VASP, from a semilocal warm-up, 5 runs (144 atoms): 432 to 897 s each on 16 vCPUs (AMD EPYC, Intel Xeon).", "HSE06 single point without a core hole, in VASP, from a semilocal warm-up, 4 runs (144 atoms): 681 to 1,625 s each on 16 vCPUs (AMD EPYC, Intel Xeon).", "HSE06 single point with a core hole, in VASP, from a semilocal warm-up, 8 runs (144 atoms): 809 to 1,325 s each on 16 vCPUs (AMD EPYC, Intel Xeon).", "PBEsol single points without a core hole and with each, in VASP, from a semilocal warm-up, 5 runs (144 atoms): 259 to 441 s each on 16 vCPUs (AMD EPYC).", "PBEsol single point without a core hole, in VASP, from a semilocal warm-up (144 atoms): 203 s on 16 vCPUs (AMD EPYC)."]}